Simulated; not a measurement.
{"formula": "Ba2SrIn2As4", "space_group": "C2/m", "property": "effective masses", "method": {"name": "r²SCAN+rVV10 without spin–orbit coupling or phonons, as the bare bands' conductivity masses, averaged over each edge's carriers at 300 K", "program": "The DFT code and BoltzTraP2 26.3.1", "known_error": "In our tests against HSE06 with spin–orbit coupling, r²SCAN's mean masses were 8% off for the electrons of 12 semiconductors and 13% off for the holes of nine, which were mostly too light."}, "notes": ["A carrier's mass is the harmonic mean over directions.", "The distance to the next band is the least at one k-point, among the states within 0.1 eV of the edge.", "Coordinates of k are in the reciprocal axes of the conventional cell."], "caution": "The crystal's structure or ground state is in some doubt; see the notes after the results.", "structure": {"cell": {"a": 16.618, "b": 4.342, "c": 7.875, "beta": 109.09}, "sites": [["Ba", "4i", 0.1242, 0, 0.5487], ["Sr", "2a", 0, 0, 0], ["In", "4i", 0.332, 0, 0.0136], ["As", "4i", 0.214, 0, 0.2047], ["As", "4i", 0.4771, 0, 0.2695]], "relaxed_in": "r²SCAN+rVV10", "starting_structure": "a calculated one from the Alexandria database"}, "values": {"electron_mass_mₑ": 0.29, "electron_masses_by_direction_mₑ": {"along b": 0.13, "at 17° from the normal to the ab plane": 0.5, "at 17° from a": 1.4}, "electron_density_of_states_mass_mₑ": 0.46, "effective_density_of_conduction_states_at_300_K_per_cm3": 7.7e+18, "conduction_bottom_at": "zone-boundary point k = (1, 0, −0.5)", "distance_to_the_next_conduction_band_eV": 0.56, "hole_mass_mₑ": 0.63, "hole_masses_by_direction_mₑ": {"at 3° from c": 0.3, "at 3° from the normal to the bc plane": 1.1, "along b": 2.0}, "hole_density_of_states_mass_mₑ": 1.2, "effective_density_of_valence_states_at_300_K_per_cm3": 3.3e+19, "valence_top_at": "near k = (1, 0.09, 0)", "distance_to_the_next_valence_band_eV": 0.51}, "ground_state": {"method": "r²SCAN+rVV10", "program": "dft", "energy_above_hull_meV_per_atom": 14, "magnetic_order": "none"}, "notes_on_the_results": {"notes": ["The remaining notes are on the crystal's structure and ground state.", "In r²SCAN+rVV10, a gap as narrow as this crystal's is often half the real one, or less."]}, "run_times": {"this_property": ["r²SCAN+rVV10 single point with band energies, 6 runs (9 atoms, 96 k-points): from 9 s (bands at 60 k-points) to 24 s (bands at 320 k-points) on 16 vCPUs (AMD EPYC), summing to 1.8 min.", "r²SCAN+rVV10 single point with band energies (9 atoms, 96 k-points, bands at 1 k-point): 9 s on 4 vCPUs (AMD EPYC).", "BoltzTraP2, band interpolation and Boltzmann transport (9 atoms, 4 bands, 692 irreducible k-points): 42 s on 4 vCPUs (Intel Xeon).", "Together these used 31 vCPU-minutes."]}}